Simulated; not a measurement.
{"formula": "NaGdTiO4", "space_group": "P4/nmm", "property": "Bader charges", "method": {"name": "r²SCAN, with Bader's analysis of the density", "program": "our DFT code", "known_error": "In our tests on over 100 crystals, our DFT code's and VASP's mean charges of an element differed by 0.01 e in the median, and by about 0.3 e at most, in perchlorates, where our DFT code's match a calculation with all the electrons."}, "notes": ["Sites are numbered by element in the order of the structure's list, and are given only where an element's atoms differ by 0.05 e or more.", "A Bader charge is not an oxidation state: in a salt it's usually smaller, and in an alloy it also counts how the atoms share the space.", "Our own script averages the atoms' charges, and gives any maximum of the density on a bond between two like atoms of a non-metal or metalloid to those atoms.", "The remaining notes are on the crystal's structure and ground state.", "A real form can lie above another if it is made at high pressure or temperature. DFT can also misrank two forms, as r²SCAN puts rutile above anatase, and hcp Co above bcc.", "The gap in r²SCAN is typically 20 to 30% too narrow, by our tests.", "r²SCAN can choose the wrong magnetic order, or give one to a crystal that really has none."], "structure": {"origin_choice": 2, "cell": {"a": 3.7, "c": 12.826}, "sites": [["Na", "2c", 0.25, 0.25, 0.0828], ["Gd", "2c", 0.25, 0.25, 0.3939], ["Ti", "2c", 0.25, 0.25, 0.7678], ["O", "2c", 0.25, 0.25, 0.5672], ["O", "2c", 0.25, 0.25, 0.9044], ["O", "4f", 0.75, 0.25, 0.2709]], "relaxed_in": "r²SCAN", "starting_structure": "a calculated one from the Materials Project"}, "values": {"mean_charges_e": {"Na": 0.89, "Gd": 2.15, "Ti": 2.28, "O": -1.33}, "charges_of_unlike_sites_e": {"O1": -1.42, "O2": -1.27, "O3": -1.31}, "mean_basin_volumes_Å3": {"Na": 9.0, "Gd": 14.2, "Ti": 7.0, "O": 14.4}}, "ground_state": {"method": "r²SCAN", "program": "our DFT code", "energy_above_hull_meV_per_atom": 21, "magnetic_order": "antiferromagnetic"}, "notes_on_the_results": {"notes": ["The remaining notes are on the crystal's structure and ground state.", "Another structure of this formula, one from the Materials Project in space group Pbcm, lies 7 meV per atom below the crystal."]}, "run_times": {"this_property": ["Our DFT code, r²SCAN single point with Bader charges (14 atoms, 196 k-points, spin-polarised): 73 s on 4 vCPUs (AMD EPYC)."]}}